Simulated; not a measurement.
{"material": "In₀.₂₅Al₀.₁₂₅Ga₀.₆₂₅N/Al₀.₆₈₇₅Ga₀.₃₁₂₅N on GaN(0001)", "family": "junctions of wurtzite nitrides and oxides", "design": {"substrate": "GaN", "face": "0001", "first": "In0.25Al0.125Ga0.625N", "second": "Al0.6875Ga0.3125N"}, "junction": "In₀.₂₅Al₀.₁₂₅Ga₀.₆₂₅N/Al₀.₆₈₇₅Ga₀.₃₁₂₅N on GaN(0001)", "substrate": "GaN", "face": "0001", "method": "VASP. Each layer is strained to the substrate's lattice and relaxed in r²SCAN+rVV10. Its band edges are HSE06's, plus the shift that spin–orbit coupling gives the valence edge in r²SCAN. A superlattice of the two, relaxed in r²SCAN, lines them up. An alloy's conduction edge is the centre of its lowest unfolded valley.", "check_against_measurements": {"summary": "Against ten measured wurtzite junctions, all with GaN or ZnO as one side, changes in the barrier for holes were worse than predicting none. That comes from ScAlN on GaN, which missed a second-hand value (Jin et al., 2020, as quoted by Lonergan et al., 2026) by 0.79 eV. Our DFT code gives the same barrier within 0.01, and the cause is unchecked. Scandium was left out of these rules after that was seen. The other nine missed by 0.07 on average, where their measured barriers average only 0.11 and none is over 0.25, so they miss the bar too. Of four barriers for electrons, two came out at about half the measured value, and one at over twice it. Larger barriers are unchecked, and the gaps weren't scored.", "properties": {"barrier for electrons": {"bar": "missed, with only four measured junctions against the six needed, which were 0.18 eV off on barriers that average 0.33", "least_change_taken_as_resolved": "0.35 eV"}, "barrier for holes": {"bar": "missed, with an error in a change of 0.25 eV, or 0.09 without one junction with scandium, where predicting no change has 0.17 and the bar is half of that", "least_change_taken_as_resolved": "0.35 eV"}}, "failed": {"barrier for holes, counting one junction with scandium, which was then left out of the family": "an error in a change of 0.25 eV, against a bar of 0.09 and 0.17 for predicting no change"}}, "limits": "The atoms are at rest and the interfaces abrupt. Each layer is taken as coherent and uniform, whether or not it could be grown so. This method's gaps are mostly too small, by up to about 0.3 eV in cubic III–V compounds, 0.5 in cubic II–VI ones and 0.9 in ZnO, so it can close a narrow gap that is really open. On this polar face the layers' polarisation gives them fields. The barriers are the steps at the interfaces, without those. An alloy's small cell can split its top valence bands without any strain, which lifts its valence edge. The small cell also mixes the valleys, so the conduction edge can lie 0.3 eV above the cell's lowest level, and is then uncertain by about 0.1. The line-up is the mean over two cuts of the alloy's cell, of which the first is shown.", "definition": "A barrier is the step in energy that a carrier meets in passing from the first layer into the second, as the mean of the superlattice's two interfaces. For electrons it is the second layer's conduction edge less the first's, and for holes the first layer's valence edge less the second's.", "barriers_eV": {"HSE06": {"electrons": 1.381, "holes": 0.618}, "HSE06 with spin–orbit coupling": {"electrons": 1.381, "holes": 0.617}}, "alignment_as_calculated": "of type I, with both carriers in the first layer", "fields_along_0001_in_the_superlattices_layers_MV_per_cm": [-5.5, 6.2], "first_layer": {"material": "In0.25Al0.125Ga0.625N", "cell": "one special quasirandom structure of 32 atoms", "unstrained_a_by_Vegards_law_A": 3.262, "mean_strain_in_plane_percent": -2.45, "strain_along_growth_axis_percent": 1.61, "mean_tensile_stress_in_plane_GPa": -10.1, "mean_bond_lengths_A": {"Al–N": 1.889, "Ga–N": 1.944, "In–N": 2.092}, "band_gap_eV": {"HSE06": 2.449, "HSE06 with spin–orbit coupling": 2.449}, "HSE06_valleys_above_conduction_edge_eV": {"Γ": [0.0], "U": [2.36, 2.32, 2.37], "K": [3.13], "M": [3.56, 3.55, 3.55]}, "r2SCAN_splitting_of_top_two_valence_bands_by_strain_and_the_cells_low_symmetry_eV": 0.081, "structure_before_relaxing": {"cell_A": [[6.364, 0.0, 0.0], [-3.182, 5.511, 0.0], [0.0, 0.0, 10.735]], "symbols": ["In", "N", "Ga", "N", "Ga", "N", "Ga", "N", "Ga", "N", "Al", "N", "In", "N", "Ga", "N", "In", "N", "Ga", "N", "Ga", "N", "Ga", "N", "Ga", "N", "In", "N", "Al", "N", "Ga", "N"], "positions_A": [[0.0, 1.837, 1.342], [0.0, 1.837, 3.355], [1.591, 0.919, 4.026], [1.591, 0.919, 0.671], [0.0, 1.837, 6.709], [0.0, 1.837, 8.722], [1.591, 0.919, 9.393], [1.591, 0.919, 6.038], [-1.591, 4.593, 1.342], [-1.591, 4.593, 3.355], [0.0, 3.674, 4.026], [0.0, 3.674, 0.671], [-1.591, 4.593, 6.709], [-1.591, 4.593, 8.722], [0.0, 3.674, 9.393], [0.0, 3.674, 6.038], [3.182, 1.837, 1.342], [3.182, 1.837, 3.355], [4.773, 0.919, 4.026], [4.773, 0.919, 0.671], [3.182, 1.837, 6.709], [3.182, 1.837, 8.722], [4.773, 0.919, 9.393], [4.773, 0.919, 6.038], [1.591, 4.593, 1.342], [1.591, 4.593, 3.355], [3.182, 3.674, 4.026], [3.182, 3.674, 0.671], [1.591, 4.593, 6.709], [1.591, 4.593, 8.722], [3.182, 3.674, 9.393], [3.182, 3.674, 6.038]]}, "structure_after_relaxing": {"cell_A": [[6.364, 0.0, 0.0], [-3.182, 5.511, 0.0], [0.0, 0.0, 10.746]], "symbols": ["In", "N", "Ga", "N", "Ga", "N", "Ga", "N", "Ga", "N", "Al", "N", "In", "N", "Ga", "N", "In", "N", "Ga", "N", "Ga", "N", "Ga", "N", "Ga", "N", "In", "N", "Al", "N", "Ga", "N"], "positions_A": [[-0.02, 1.828, 1.415], [-0.011, 1.87, 3.545], [1.602, 0.908, 4.081], [1.57, 0.83, 0.55], [0.014, 1.863, 6.688], [-0.002, 1.855, 8.672], [1.572, 0.926, 9.388], [1.598, 1.012, 6.015], [-1.577, 4.605, 1.295], [-1.459, 4.629, 3.298], [0.02, 3.702, 4.028], [0.008, 3.757, 0.606], [-1.551, 4.584, 6.788], [-1.595, 4.581, 8.879], [0.015, 3.674, 9.416], [0.139, 3.666, 5.93], [3.197, 1.814, 1.35], [3.2, 1.726, 3.455], [4.767, 0.887, 4.132], [4.79, 0.806, 0.485], [3.174, 1.83, 6.763], [3.169, 1.839, 8.73], [4.776, 0.899, 9.316], [4.775, 0.867, 6.111], [1.574, 4.612, 1.307], [1.467, 4.643, 3.277], [3.173, 3.707, 4.073], [3.17, 3.777, 0.629], [1.576, 4.578, 6.743], [1.569, 4.577, 8.643], [3.147, 3.684, 9.408], [3.062, 3.645, 6.179]]}}, "second_layer": {"material": "Al0.6875Ga0.3125N", "cell": "one special quasirandom structure of 32 atoms", "unstrained_a_by_Vegards_law_A": 3.127, "mean_strain_in_plane_percent": 1.76, "strain_along_growth_axis_percent": -0.78, "mean_tensile_stress_in_plane_GPa": 8.1, "mean_bond_lengths_A": {"Al–N": 1.91, "Ga–N": 1.959}, "band_gap_eV": {"HSE06": 4.448, "HSE06 with spin–orbit coupling": 4.447}, "HSE06_valleys_above_conduction_edge_eV": {"Γ": [0.0], "U": [1.41, 1.42, 1.42], "K": [1.91], "M": [2.0, 2.0, 2.01]}, "r2SCAN_splitting_of_top_two_valence_bands_by_strain_and_the_cells_low_symmetry_eV": 0.173, "structure_before_relaxing": {"cell_A": [[6.364, 0.0, 0.0], [-3.182, 5.511, 0.0], [0.0, 0.0, 9.967]], "symbols": ["Al", "N", "Al", "N", "Al", "N", "Ga", "N", "Al", "N", "Al", "N", "Al", "N", "Ga", "N", "Al", "N", "Ga", "N", "Al", "N", "Ga", "N", "Ga", "N", "Al", "N", "Al", "N", "Al", "N"], "positions_A": [[0.0, 1.837, 1.246], [0.0, 1.837, 3.115], [1.591, 0.919, 3.738], [1.591, 0.919, 0.623], [0.0, 1.837, 6.229], [0.0, 1.837, 8.098], [1.591, 0.919, 8.721], [1.591, 0.919, 5.607], [-1.591, 4.593, 1.246], [-1.591, 4.593, 3.115], [0.0, 3.674, 3.738], [0.0, 3.674, 0.623], [-1.591, 4.593, 6.229], [-1.591, 4.593, 8.098], [0.0, 3.674, 8.721], [0.0, 3.674, 5.607], [3.182, 1.837, 1.246], [3.182, 1.837, 3.115], [4.773, 0.919, 3.738], [4.773, 0.919, 0.623], [3.182, 1.837, 6.229], [3.182, 1.837, 8.098], [4.773, 0.919, 8.721], [4.773, 0.919, 5.607], [1.591, 4.593, 1.246], [1.591, 4.593, 3.115], [3.182, 3.674, 3.738], [3.182, 3.674, 0.623], [1.591, 4.593, 6.229], [1.591, 4.593, 8.098], [3.182, 3.674, 8.721], [3.182, 3.674, 5.607]]}, "structure_after_relaxing": {"cell_A": [[6.364, 0.0, 0.0], [-3.182, 5.511, 0.0], [0.0, 0.0, 9.993]], "symbols": ["Al", "N", "Al", "N", "Al", "N", "Ga", "N", "Al", "N", "Al", "N", "Al", "N", "Ga", "N", "Al", "N", "Ga", "N", "Al", "N", "Ga", "N", "Ga", "N", "Al", "N", "Al", "N", "Al", "N"], "positions_A": [[0.004, 1.838, 1.248], [0.035, 1.859, 3.147], [1.593, 0.918, 3.724], [1.591, 0.915, 0.702], [0.007, 1.839, 6.196], [0.006, 1.837, 8.085], [1.591, 0.915, 8.723], [1.594, 0.917, 5.628], [-1.595, 4.59, 1.248], [-1.594, 4.591, 3.158], [-0.006, 3.674, 3.734], [-0.038, 3.655, 0.682], [-1.594, 4.593, 6.197], [-1.627, 4.575, 8.096], [-0.005, 3.675, 8.713], [-0.002, 3.676, 5.637], [3.179, 1.844, 1.236], [3.146, 1.863, 3.136], [4.77, 0.925, 3.737], [4.774, 0.959, 0.686], [3.175, 1.842, 6.21], [3.176, 1.878, 8.107], [4.773, 0.921, 8.711], [4.77, 0.919, 5.693], [1.598, 4.586, 1.238], [1.593, 4.552, 3.193], [3.187, 3.672, 3.738], [3.223, 3.655, 0.626], [1.593, 4.585, 6.208], [1.626, 4.57, 8.112], [3.186, 3.674, 8.714], [3.184, 3.672, 5.634]]}}, "superlattice_before_relaxing": {"cell_A": [[6.364, 0.0, 0.0], [-3.182, 5.511, 0.0], [0.0, 0.0, 31.109]], "symbols": ["In", "N", "Ga", "N", "Ga", "N", "Ga", "N", "Ga", "N", "Al", "N", "In", "N", "Ga", "N", "In", "N", "Ga", "N", "Ga", "N", "Ga", "N", "Ga", "N", "In", "N", "Al", "N", "Ga", "N", "In", "N", "Ga", "N", "Ga", "N", "Al", "N", "In", "N", "Ga", "N", "Ga", "N", "In", "N", "Al", "N", "Al", "N", "Al", "N", "Ga", "N", "Al", "N", "Al", "N", "Al", "N", "Ga", "N", "Al", "N", "Ga", "N", "Al", "N", "Ga", "N", "Ga", "N", "Al", "N", "Al", "N", "Al", "N", "Al", "N", "Al", "N", "Al", "N", "Al", "N", "Al", "N", "Ga", "N", "Ga", "N", "Al", "N"], "positions_A": [[-0.02, 1.828, 1.415], [-0.011, 1.87, 3.545], [1.602, 0.908, 4.081], [1.57, 0.83, 0.55], [0.014, 1.863, 6.688], [-0.002, 1.855, 8.672], [1.572, 0.926, 9.388], [1.598, 1.012, 6.015], [-1.577, 4.605, 1.295], [-1.459, 4.629, 3.298], [0.02, 3.702, 4.028], [0.008, 3.757, 0.606], [-1.551, 4.584, 6.788], [-1.595, 4.581, 8.879], [0.015, 3.674, 9.416], [0.139, 3.666, 5.93], [3.197, 1.814, 1.35], [3.2, 1.726, 3.455], [4.767, 0.887, 4.132], [4.79, 0.806, 0.485], [3.174, 1.83, 6.763], [3.169, 1.839, 8.73], [4.776, 0.899, 9.316], [4.775, 0.867, 6.111], [1.574, 4.612, 1.307], [1.467, 4.643, 3.277], [3.173, 3.707, 4.073], [3.17, 3.777, 0.629], [1.576, 4.578, 6.743], [1.569, 4.577, 8.643], [3.147, 3.684, 9.408], [3.062, 3.645, 6.179], [-0.02, 1.828, 12.162], [-0.011, 1.87, 14.291], [1.602, 0.908, 14.827], [1.57, 0.83, 11.296], [-1.577, 4.605, 12.041], [-1.459, 4.629, 14.045], [0.02, 3.702, 14.774], [0.008, 3.757, 11.352], [3.197, 1.814, 12.096], [3.2, 1.726, 14.201], [4.767, 0.887, 14.878], [4.79, 0.806, 11.231], [1.574, 4.612, 12.053], [1.467, 4.643, 14.024], [3.173, 3.707, 14.819], [3.17, 3.777, 11.375], [0.004, 1.838, 17.368], [0.035, 1.859, 19.266], [1.593, 0.918, 19.843], [1.591, 0.915, 16.821], [0.007, 1.839, 22.315], [0.006, 1.837, 24.204], [1.591, 0.915, 24.842], [1.594, 0.917, 21.747], [-1.595, 4.59, 17.367], [-1.594, 4.591, 19.277], [-0.006, 3.674, 19.853], [-0.038, 3.655, 16.801], [-1.594, 4.593, 22.316], [-1.627, 4.575, 24.215], [-0.005, 3.675, 24.832], [-0.002, 3.676, 21.756], [3.179, 1.844, 17.356], [3.146, 1.863, 19.255], [4.77, 0.925, 19.856], [4.774, 0.959, 16.805], [3.175, 1.842, 22.329], [3.176, 1.878, 24.226], [4.773, 0.921, 24.83], [4.77, 0.919, 21.813], [1.598, 4.586, 17.357], [1.593, 4.552, 19.312], [3.187, 3.672, 19.857], [3.223, 3.655, 16.746], [1.593, 4.585, 22.327], [1.626, 4.57, 24.231], [3.186, 3.674, 24.833], [3.184, 3.672, 21.753], [0.004, 1.838, 27.361], [0.035, 1.859, 29.259], [1.593, 0.918, 29.836], [1.591, 0.915, 26.815], [-1.595, 4.59, 27.36], [-1.594, 4.591, 29.27], [-0.006, 3.674, 29.847], [-0.038, 3.655, 26.794], [3.179, 1.844, 27.349], [3.146, 1.863, 29.248], [4.77, 0.925, 29.849], [4.774, 0.959, 26.798], [1.598, 4.586, 27.35], [1.593, 4.552, 29.305], [3.187, 3.672, 29.85], [3.223, 3.655, 26.739]]}, "superlattice_after_relaxing": {"cell_A": [[6.364, 0.0, 0.0], [-3.182, 5.511, 0.0], [0.0, 0.0, 31.109]], "symbols": ["In", "N", "Ga", "N", "Ga", "N", "Ga", "N", "Ga", "N", "Al", "N", "In", "N", "Ga", "N", "In", "N", "Ga", "N", "Ga", "N", "Ga", "N", "Ga", "N", "In", "N", "Al", "N", "Ga", "N", "In", "N", "Ga", "N", "Ga", "N", "Al", "N", "In", "N", "Ga", "N", "Ga", "N", "In", "N", "Al", "N", "Al", "N", "Al", "N", "Ga", "N", "Al", "N", "Al", "N", "Al", "N", "Ga", "N", "Al", "N", "Ga", "N", "Al", "N", "Ga", "N", "Ga", "N", "Al", "N", "Al", "N", "Al", "N", "Al", "N", "Al", "N", "Al", "N", "Al", "N", "Al", "N", "Ga", "N", "Ga", "N", "Al", "N"], "positions_A": [[0.013, 1.84, 1.43], [-0.006, 1.868, 3.57], [1.601, 0.906, 4.107], [1.582, 0.807, 0.549], [0.008, 1.861, 6.695], [-0.008, 1.856, 8.685], [1.568, 0.928, 9.376], [1.595, 1.011, 6.043], [-1.566, 4.604, 1.339], [-1.455, 4.626, 3.342], [0.022, 3.695, 4.052], [0.0, 3.765, 0.61], [-1.553, 4.581, 6.792], [-1.6, 4.58, 8.888], [0.012, 3.675, 9.411], [0.139, 3.662, 5.955], [3.18, 1.821, 1.383], [3.195, 1.725, 3.491], [4.768, 0.881, 4.132], [4.793, 0.815, 0.607], [3.176, 1.827, 6.766], [3.168, 1.839, 8.741], [4.773, 0.9, 9.32], [4.774, 0.864, 6.124], [1.577, 4.596, 1.33], [1.466, 4.628, 3.308], [3.174, 3.705, 4.092], [3.192, 3.78, 0.653], [1.574, 4.578, 6.752], [1.565, 4.58, 8.656], [3.142, 3.685, 9.403], [3.059, 3.643, 6.202], [-0.017, 1.836, 12.151], [-0.004, 1.878, 14.289], [1.596, 0.89, 14.821], [1.563, 0.835, 11.286], [-1.583, 4.611, 12.011], [-1.462, 4.638, 14.005], [-0.011, 3.712, 14.76], [0.006, 3.763, 11.351], [3.185, 1.817, 12.078], [3.178, 1.733, 14.192], [4.759, 0.901, 14.83], [4.787, 0.81, 11.246], [1.566, 4.613, 12.051], [1.455, 4.641, 14.038], [3.185, 3.72, 14.781], [3.161, 3.782, 11.378], [0.001, 1.852, 17.323], [0.038, 1.869, 19.225], [1.59, 0.922, 19.847], [1.59, 0.905, 16.794], [0.008, 1.836, 22.326], [0.008, 1.833, 24.197], [1.597, 0.914, 24.843], [1.59, 0.919, 21.736], [-1.577, 4.597, 17.393], [-1.576, 4.595, 19.282], [-0.004, 3.67, 19.872], [-0.045, 3.677, 16.683], [-1.595, 4.593, 22.312], [-1.626, 4.576, 24.197], [-0.003, 3.674, 24.822], [-0.001, 3.67, 21.755], [3.175, 1.826, 17.379], [3.146, 1.849, 19.26], [4.778, 0.929, 19.86], [4.768, 0.949, 16.789], [3.176, 1.843, 22.323], [3.179, 1.875, 24.206], [4.773, 0.921, 24.831], [4.775, 0.921, 21.801], [1.567, 4.59, 17.387], [1.581, 4.554, 19.319], [3.189, 3.67, 19.842], [3.219, 3.661, 16.906], [1.598, 4.584, 22.324], [1.629, 4.57, 24.213], [3.189, 3.671, 24.82], [3.185, 3.672, 21.731], [0.008, 1.841, 27.351], [0.042, 1.866, 29.235], [1.592, 0.901, 29.802], [1.597, 0.915, 26.801], [-1.593, 4.582, 27.342], [-1.591, 4.58, 29.23], [-0.002, 3.683, 29.833], [-0.034, 3.653, 26.765], [3.184, 1.849, 27.351], [3.152, 1.872, 29.245], [4.784, 0.909, 29.813], [4.777, 0.958, 26.785], [1.604, 4.577, 27.335], [1.601, 4.538, 29.269], [3.195, 3.69, 29.859], [3.227, 3.65, 26.708]]}, "run_times": ["r²SCAN+rVV10 relaxation of a strained layer in VASP, 2 runs (32 atoms): 817 to 2,009 s each on 16 vCPUs (AMD EPYC).", "r²SCAN and HSE06 levels of a strained layer in VASP, 2 runs (32 atoms): 1,006 to 3,066 s each on 16 vCPUs (AMD EPYC, Intel Xeon).", "r²SCAN levels of a strained layer, without and with spin–orbit coupling, in VASP, 2 runs (32 atoms): 559 to 1,000 s each on 16 vCPUs (AMD EPYC, Intel Xeon).", "r²SCAN relaxation of the superlattice in VASP, 3 runs (96 atoms): 2,489 to 5,094 s each on 60 vCPUs (Intel Xeon)."]}